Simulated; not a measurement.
{"formula": "FrMn(O2)Cl3", "space_group": "Pcca", "property": "altermagnetism and spin splitting", "method": {"name": "r²SCAN+U+rVV10 (U = 1.7 eV on Mn)", "program": "dft", "known_error": "Its classing of a given order agreed with a second analysis for all 137 antiferromagnets in our tests, so it is as sure as the calculated order and structure."}, "notes": ["In the calculated order, spins are opposed in all of the Mn–Mn pairs at 4.47 Å and in none at 5.91 Å. The real crystal's pattern can be another.", "The values leave out spin–orbit coupling.", "The remaining notes are on the crystal's structure and ground state.", "Nearly all the compounds of Fr from which the hull is built are copies of like elements' compounds, so a missing competing phase is likelier than usual.", "In our tests on five chlorides and bromides, the gap in r²SCAN with a U was up to 1.5 eV too narrow.", "r²SCAN+U+rVV10 can choose the wrong magnetic order, or give one to a crystal that really has none."], "caution": "The crystal's structure or ground state is in some doubt; see the notes after the results.", "structure": {"cell": {"a": 8.848, "b": 7.081, "c": 11.751}, "sites": [["Fr", "4d", 0.25, 0, 0.1119], ["Mn", "4c", 0, 0.453, 0.25], ["O", "8f", 0.0353, 0.2749, 0.7974], ["Cl", "4e", 0.25, 0.5, 0.1416], ["Cl", "8f", 0.1026, 0.2447, 0.3759]], "relaxed_in": "r²SCAN+U+rVV10 (U = 1.7 eV on Mn)", "starting_structure": "a guess, made by putting other elements into another crystal's structure, with its cell estimated from like compounds, by learned potentials and a fit to DFT's volumes"}, "values": {"is_altermagnet": false, "largest_spin_moment_within_a_sphere_μB": 3.68, "best_other_order_less_best_altermagnet_meV_per_magnetic_atom": -0.6}, "ground_state": {"method": "r²SCAN+U+rVV10", "program": "dft", "energy_above_hull_meV_per_atom": 183, "magnetic_order": "antiferromagnetic"}, "notes_on_the_results": {"notes": ["It isn't an altermagnet, since a translation takes one spin's atoms to the other's, which makes the two spins' bands the same at every k-point. Of the orders that were searched, the best altermagnet lies 0.6 meV per Mn higher. That compares the best order of each sort on the structure and k-points of the search's rougher runs, and so leaves out what each gains by relaxing.", "The remaining notes are on the crystal's structure and ground state.", "The crystal holds O₂ or O₃ units that are hardly reduced. They gain from oxygen's fitted energy without having reacted, so it looks more stable than it is."]}}